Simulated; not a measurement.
{"formula": "C7H6Cl2N4", "space_group": "P2_1/c", "property": "point defect", "of": {"defect": "O on Cl's site", "site": ["Cl", "4e", 0.3892, 0.1036, 0.7794]}, "method": {"name": "r²SCAN+rVV10 supercell at one k-point, searched from several starting structures in PBEsol, relaxed in VASP, given its energies by single points in our DFT code, corrected for its size, and set against HSE06's band edges", "program": "VASP 6.6.1 for the supercells' structures, with our DFT code for their energies, our DFT code for the band edges and the permittivity, and pydefect 0.10.1 for the correction", "known_error": "Twenty-four acceptors' levels were 0.26 eV from measured ones on average, and mostly too deep; formation energies were 0.5 eV off for Schottky and Frenkel pairs, nearly all in halides, and a like calculation of neutral oxygen vacancies was 0.8 eV off. All those tests but the oxygen vacancies' had VASP's energies for the supercells, and not our DFT code's. The cells weren't relaxed again in our DFT code, which would usually change the energies only slightly. A capture's relaxation and emission peak are more sensitive to that."}, "notes": ["The remaining notes are on the crystal's structure and ground state.", "In a crystal of molecules, the gap in r²SCAN+rVV10 was typically 35 to 45% narrower than by G₀W₀ in our tests."], "caution": "Some of these results are doubtful; see the notes after them.", "values": {"host_band_gap_eV": 3.65, "stable_charges": [0, -1], "transition_levels": [{"charges": "0/-1", "above_valence_band_eV": 1.96, "below_conduction_band_eV": 1.68}], "formation_energy_with_fermi_level_at_valence_band_top_eV": {"0": 1.8, "-1": 3.77}, "formation_energy_with_fermi_level_in_mid_gap_eV": 1.8, "growth_for_these_energies": {"chemical_potentials_from_elements_at_0_K_eV": {"O": -2.08, "Cl": -0.4}, "in_equilibrium_with": ["the phases into which the crystal would decompose, in its place", "elemental C", "solid C₂Cl₆ from the Materials Project", "solid CO₂ from the Materials Project"]}, "unpaired_electrons": {"0": 1, "-1": 0}, "capture_of_a_carrier": {"charge_before": -1, "captures": "hole", "zero_phonon_line_eV": 1.96, "relaxation_energy_eV": 0.29, "mean_phonon_energy_meV": 115, "huang_rhys_factor": null, "classical_barrier_to_nonradiative_capture_eV": null, "emission_peak_if_radiative_eV": 1.68, "emission_width_at_300_K_eV": 0.43}}, "structure": {"cell": {"a": 4.127, "b": 10.005, "c": 21.21, "beta": 98.42}, "sites": [["C", "4e", 0.0611, 0.0022, 0.418], ["C", "4e", 0.0725, 0.0125, 0.9248], ["C", "4e", 0.1717, 0.0027, 0.1258], ["C", "4e", 0.1542, 0.1389, 0.4378], ["C", "4e", 0.1704, 0.1426, 0.9438], ["C", "4e", 0.2816, 0.1366, 0.1513], ["C", "4e", 0.3112, 0.6176, 0.6553], ["H", "4e", 0.1573, 0.2154, 0.1216], ["H", "4e", 0.1809, 0.5678, 0.9532], ["H", "4e", 0.2032, 0.0113, 0.5908], ["H", "4e", 0.1988, 0.5719, 0.4496], ["H", "4e", 0.2301, 0.1488, 0.2001], ["H", "4e", 0.5456, 0.1496, 0.1531], ["N", "4e", 0.0108, 0.2481, 0.9107], ["N", "4e", 0.2315, 0.74, 0.6387], ["N", "4e", 0.3879, 0.1742, 0.4842], ["N", "4e", 0.4001, 0.19, 0.9887], ["Cl", "4e", 0.2059, 0.5389, 0.8433], ["Cl", "4e", 0.3892, 0.1036, 0.7794]], "relaxed_in": "r²SCAN+rVV10", "starting_structure": "a measured one from the Crystallography Open Database"}, "ground_state": {"method": "r²SCAN+rVV10", "program": "our DFT code", "energy_above_hull_meV_per_atom": 360, "magnetic_order": "none"}, "notes_on_the_results": {"notes": ["Charges from +1 to −1 were calculated, in a supercell of 228 atoms whose images lie 10.0 Å apart. There, at one mean-value k-point, away from Γ, VASP relaxed ten defect structures with PBEsol, and then, with r²SCAN+rVV10, the best at each charge that the defect held. A relaxation stops, often at its first step in the second functional, once it is predicted to gain under 4 meV more in the first or 8 meV in the second, and that gain is counted. One that runs out of steps may have up to 50 meV left. The size correction (after Kumagai and Oba) uses a static permittivity of 2.7 to 3.8 by axis. Of two sites it is on the one that is lowest at a charge of −1, by 1.69 eV in PBEsol. Its other charges were started only there, and on another site its levels may differ.", "Aligned by the mean electrostatic potential, HSE06's valence-band top lies 0.37 eV below r²SCAN+rVV10's, and its conduction-band bottom 0.39 eV above r²SCAN+rVV10's, whose gap is 2.89 eV with the supercell's settings. Unless it is said below, a deep level stays put while those edges move, so its depth changes by that edge's shift.", "The formation energies and levels are from single points in our DFT code with r²SCAN+rVV10, at the same k-point, on the structures that VASP relaxed: the perfect cell's and the defect's at charges of +1, 0 and −1. The elements' energies are our DFT code's too, as the chemical potentials are. The structures, the spins, the orbitals that decide which states count and the relaxation that follows a capture are VASP's. So are r²SCAN's own gap and band edges above.", "At a charge of −1, it has 1 C at 1.26 Å, where Cl had 1 C at 1.72 Å, and lies 0.3 Å off the site. At a charge of 0, with one unpaired electron and 67% of the atoms' spin on one N and one O, it has 1 C at 1.24 Å, where Cl had 1 C at 1.72 Å, and lies 0.3 Å off the site.", "By these energies the crystal can't form from Cl₂, H₂ and N₂ at 1000 K and 1 bar (−1.20 eV for Cl, −0.71 eV for H and −1.03 eV for N), so, of the growths that its competing phases allow, the one that needs the least of those gases is taken, whether or not it is the best. These energies put the crystal 354 meV per atom above its competing phases of other formulas, so it is taken as level with them, which narrows the chemical potentials' range or fixes them.", "At a charge of −1 the defect can capture a hole from the valence-band top, which frees 1.96 eV. The atoms then move, by 1.9 amu^½ Å in mass-weighted distance, and give 0.29 eV to phonons, so the emission peaks at 1.68 eV. Of that relaxation, 0.05 eV is the correction for the cell's size, mostly for the ions' polarisation beyond it. The motion and its forces are only those within the cell. By the forces that set off that motion, the phonons' mean energy is 115 meV. That makes the band 0.43 eV wide at half its height in the cold, and 0.43 eV at 300 K. The classical barrier to capture and the Huang–Rhys factor are too sensitive to the small forces that were left on the initial structure to be given. Any error in HSE06's gap passes into these energies. Stiff modes rule the phonons' mean energy, and far softer ones the atoms' motion, so a Huang–Rhys factor made from that energy couldn't be trusted. In our tests in GaN, this method's emission peaks were 0.15 to 0.9 eV too low.", "At a charge of −1 at least one starting structure didn't settle, or rearranged the whole cell, and is left out.", "These numbers aren't settled, and are only for information. With the Fermi level at the valence-band top, the formation energy came out at 2.68 eV at a charge of +1.", "No growth is in equilibrium with so unstable a crystal. Its own atoms' chemical potentials are on average 0.35 eV higher than those that are used, and one element's may be many times that, which would shift the formation energies, but not the levels.", "Only the nearest neighbours are listed, so longer bonds may be left out. HSE06 often makes so wide a gap too narrow, by a few tenths of an eV or, in the widest, by over 2 eV, so levels may lie further from one edge or both than is given, and one just inside the true gap may be missed. The edges' error also passes into the formation energies of charged states, and of those with a shallow or localised carrier.", "The remaining notes are on the crystal's structure and ground state.", "Its volume ends 6% smaller than in the measured structure from which it began. The calculation leaves out thermal and zero-point expansion."]}, "run_times": {"this_property": ["Our DFT code, r²SCAN single point, 2 runs (76 atoms): 12 s (12 k-points) and 17 s (48 k-points) on 16 vCPUs (Intel Xeon).", "Our DFT code, r²SCAN single point with band energies, 4 runs (76 atoms): from 11 s (12 k-points, bands at 8 k-points) to 31 s (12 k-points, bands at 42 k-points) on 16 vCPUs (Intel Xeon), summing to 70 s.", "Our DFT code, HSE06 single point with band energies (76 atoms, 10 k-points, bands at 2 k-points): 4.5 min on 32 vCPUs (Intel Xeon).", "Our DFT code, r²SCAN DFPT Γ-point phonons, permittivity and Born charges with their ground state (76 atoms, 20 k-points, further k-points of its own for the field's response): 4.7 min on 16 vCPUs (Intel Xeon).", "pydefect, finite-size charge corrections, 9 runs: 3 to 4 s each on 4 vCPUs, summing to 31 s.", "Our DFT code, r²SCAN+rVV10 single point, 4 runs (228 atoms, 1 k-point): from 2.7 min to 6.6 min (spin-polarised) on 4 vCPUs (Intel Xeon), summing to 17 min.", "Our DFT code, r²SCAN+rVV10 single point with band energies (76 atoms, 24 k-points, bands at 4 k-points): 1.8 min on 4 vCPUs (Intel Xeon).", "Its runs, timed or not, include those on the perfect crystal, and any on an element, but not those behind its hull of competing phases."]}}